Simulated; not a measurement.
{"formula": "ZrSnS2", "space_group": "R-3m", "property": "plasma frequency and Fermi velocity", "method": {"name": "r²SCAN", "program": "The DFT code and BoltzTraP2 26.3.1", "known_error": "In our tests on 28 metals, its plasma frequencies missed the measured ones by 13% in the median and were mostly too high, most of all in the magnets Fe and FeSn, at 1.7 and 2.6 times the measured."}, "notes": ["BoltzTraP2 interpolated the bands from 256 irreducible k-points. The sums over the Fermi surface are at 300 K, without spin–orbit coupling. The plasma frequency is Drude's, unscreened. All electrons are taken to have one mean free path λ, which isn't calculated. Correlations that make electrons heavier are left out."], "structure": {"cell": {"a": 3.565, "c": 26.252}, "sites": [["Zr", "3a", 0, 0, 0], ["Sn", "3b", 0, 0, 0.5], ["S", "6c", 0, 0, 0.3919]], "relaxed_in": "r²SCAN", "starting_structure": "a calculated one from the Alexandria database"}, "values": {"plasma_frequency_eV": 5.09, "rms_fermi_velocity_1e5_m_per_s": 6.91, "resistivity_times_mean_free_path_1e-16_ohm_m2": 14.2, "lowest_plasma_frequency_eV": 3.5, "highest_plasma_frequency_eV": 5.72, "resistivity_times_mean_free_path_along_best_axis_1e-16_ohm_m2": 11.7, "resistivity_times_mean_free_path_along_worst_axis_1e-16_ohm_m2": 24.2}, "ground_state": {"method": "r²SCAN", "program": "dft", "energy_above_hull_meV_per_atom": 114, "magnetic_order": "none"}, "notes_on_the_results": {"notes": ["The plasma frequency is 5.72 eV in the ab plane and 3.50 along c, with a root mean square of 5.09. On their own k-mesh, these sums have 0.50 states per eV and atom at the Fermi level.", "The resistivity times λ is 11.7 × 10⁻¹⁶ Ω m² in the ab plane and 24.2 along c, with a harmonic mean of 14.2."]}, "run_times": {"this_property": ["r²SCAN single point with band energies, 3 runs (4 atoms, 578 k-points): from 14 s (bands at 320 k-points) to 19 s (bands at 256 k-points) on 4 vCPUs (AMD EPYC), summing to 48 s.", "BoltzTraP2, band interpolation and Boltzmann transport, 2 runs (4 atoms, 2 bands): 8 s (256 irreducible k-points) and 9 s (88 irreducible k-points) on 4 vCPUs (Intel Xeon).", "Together these used 4.3 vCPU-minutes."]}}